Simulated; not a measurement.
{"formula": "ErI3", "space_group": "C2/m", "property": "relaxed structure and formation energy", "method": {"name": "r²SCAN+rVV10", "program": "our DFT code", "known_error": "On layered crystals in our tests, it missed measured formation enthalpies by 0.08 eV per atom and volumes by 1.9% on average. Its competing phases and elements may have used any of our builds. Put on one zero, their energies agreed within 0.13 meV per atom in nine of ten, but about one magnetic run in fifty ended in another state."}, "notes": ["A learned potential took the relaxation's first steps, and DFT finished it. No distortion of lower symmetry was looked for, except any that an order of spins or orbitals brings, so the crystal may be unstable against one.", "The values with spin–orbit coupling rest on a further run, with no atom moved. All the others leave it out. In our tests on six compounds, our DFT code and VASP differed by 0.01 eV per atom on average in the coupling's effect on the formation energy.", "The hull is built from a list of measured and predicted phases of these elements, in the same method. Most of those were relaxed by a learned potential and then loosely by DFT, which in a few left the potential's cell as it was.", "A label such as I1 counts that element's sites, in the structure's order.", "Er is calculated as trivalent, with its 4f electrons held in the core, so their moment and levels are left out. Its PAW file is pslibrary's, regenerated with an added f projector that was set by agreement with VASP.", "Holding 4f in the core leaves false steps in formation energy from one lanthanide to the next. The energy above the hull mostly cancels these steps. A frozen 4f shell overstates the lanthanides' contraction. In our r²SCAN tests against measured cells, insulators' volumes were typically 2% too large with Pr or Nd and 1 to 2% too small with Dy to Tm, against 0.5% too large with Y, La or Lu.", "The gap in r²SCAN+rVV10 is usually too narrow, but the 4f levels that are left out, above all Pr's and Tb's, can really lie inside a wide gap, and make the real one narrower still.", "With spin–orbit coupling a gap in r²SCAN+rVV10 is usually too narrow, so it needn't be nearer the real one than the gap without.", "Its values with spin–orbit coupling are our DFT code's without it, plus the changes that VASP finds in r²SCAN, since our DFT code can't add it with our PAW files that hold 4f electrons in the core."], "caution": "Some of these results are doubtful; see the notes after them.", "structure": {"cell": {"a": 7.425, "b": 12.85, "c": 7.397, "beta": 109.46}, "sites": [["Er", "4g", 0, 0.1665, 0], ["I", "4i", 0.2384, 0, 0.2515], ["I", "8j", 0.2468, 0.1711, 0.7522]], "relaxed_in": "r²SCAN+rVV10", "before_relaxation": {"source": "a calculated one from the Alexandria database", "space_group": "C2/m", "cell": {"a": 7.622, "b": 13.199, "c": 8.01, "beta": 108.29}, "sites": [["Er", "4g", 0, 0.1665, 0], ["I", "4i", 0.2191, 0, 0.2323], ["I", "8j", 0.2461, 0.1781, 0.7694]]}}, "values": {"formation_energy_eV_per_atom": -1.601, "energy_above_hull_meV_per_atom": 0, "band_gap_eV": 3.04, "gap_is_direct": true, "least_direct_gap_eV": 3.04, "density_g_per_cm3": 5.47, "volume_Å3_per_atom": 41.59, "magnetic_order_without_4f_moments": "none", "formation_energy_with_spin_orbit_eV_per_atom": -1.578, "band_gap_with_spin_orbit_eV": 2.72, "least_direct_gap_with_spin_orbit_eV": 2.9, "dimensions_of_bonding": 2, "is_polar": false, "nearest_neighbours_Å": {"Er–I": 2.99}, "neighbours": {"Er": "6 I (4 at 2.99 and 2 at 3.00 Å) [ErI₆ octahedron]", "I1": "2 Er at 3.00 Å (91° apart)", "I2": "2 Er at 2.99 Å (92° apart)"}, "lowest_mixture_of_other_formulas": [{"formula": "Er2I5", "space_group": "P2_1/m", "share_of_atoms": 0.583, "formation_energy_eV_per_atom": -1.488, "structure_is_by_analogy": true}, {"formula": "ErI4", "space_group": "C2/m", "share_of_atoms": 0.417, "formation_energy_eV_per_atom": -1.213, "structure_is_from": "OQMD"}], "energy_above_that_mixture_meV_per_atom": -228}, "measured": ["Measured on ErI3 (hexagonal, R-3): density 5.5 g/cm³ (298 K).", "Measured on ErI3 (R-3): formation enthalpy -146.5 kcal/mol, or -1.588 eV/atom (298 K).", "Measured on ErI3 (R-3): formation enthalpy -146.5 kcal/mol (298 K).", "Measured on ErI3 (R-3): formation enthalpy -587 kJ/mol (298 K)."], "notes_on_the_results": {"notes": ["Through its 6 I, Er shares edges with 3 Er.", "The strongest bonds, judged by their lengths, form layers, and the shortest contact between those is I–I at 4.26 Å.", "The formation energy is relative to hcp Er (taken without spin, though weak 5d moments would lower that metal by about 20 meV per atom in r²SCAN with 4f frozen) and solid I₂.", "Another structure of this formula, one built by analogy with a form of YI₃, in space group R-3, lies 2 meV per atom below the crystal, which counts as a tie, and has nearly the same volume.", "No moments survive from a start with parallel spins.", "The band gap is direct, at the zone-boundary point k = (0, 1, 0). Here k is in the reciprocal axes of the conventional cell.", "In VASP's r²SCAN, the gap with spin–orbit coupling is 2.75 eV, against 3.08 eV without it. Its band edges weren't searched for again with spin–orbit coupling, so its gap with that may be too wide."]}, "run_times": {"relaxation_and_ground_state": ["The learned potential PET-OMat, first guess at the structure, which DFT may not use (8 atoms): 14 s on 4 vCPUs (Intel Xeon).", "Our DFT code, r²SCAN+rVV10 single point (8 atoms, 3×3×3 k-mesh, spin-polarised): 20 s on 4 vCPUs (Intel Xeon).", "Our DFT code, r²SCAN+rVV10 relaxation, 2 runs (8 atoms): 10 s (3×3×3 k-mesh, 7 steps) and 13 s (5×5×5 k-mesh, 2 steps) on 16 vCPUs (Intel Xeon).", "Our DFT code, r²SCAN+rVV10 relaxation (8 atoms, 3×3×3 k-mesh, 2 steps): 15 s on 4 vCPUs (Intel Xeon).", "Our DFT code, r²SCAN+rVV10 single point with band energies (8 atoms, 3×3×3 k-mesh, bands at 77 k-points): 7 s on 16 vCPUs (Intel Xeon).", "Our DFT code, r²SCAN+rVV10 single point with band energies (8 atoms, 3×3×3 k-mesh, bands at 10 k-points): 15 s on 4 vCPUs (Intel Xeon)."]}}